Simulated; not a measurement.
{"formula": "Ba3ZnNb2O9", "space_group": "P-3m1", "property": "point defect", "of": {"defect": "La on Ba's site", "site": ["Ba", "1a", 0, 0, 0]}, "method": {"name": "DD-RSH-CAM supercell at one k-point, with the atoms held where r²SCAN left them after a search in PBEsol, and corrected for its size", "program": "VASP 6.6.1, with our DFT code for the band gap and the permittivities, and pydefect 0.10.1 for the correction", "known_error": "Seventeen donors' levels were 0.19 eV from measured ones on average, but the six deeper than 0.1 eV were 0.4 off and the worst 1.7."}, "notes": ["Charges from +1 to −1 were calculated, in a supercell of 90 atoms whose images lie 10.0 Å apart. There, at one mean-value k-point, away from Γ, VASP relaxed twelve defect structures with PBEsol, and then, with r²SCAN, the best at each charge that the defect held. A relaxation stops, often at its first step in the second functional, once it is predicted to gain under 4 meV more in the first or 8 meV in the second, and that gain is counted. One that runs out of steps may have up to 50 meV left. The size correction (after Kumagai and Oba) uses a static permittivity of 36 to 60 by axis. Of two sites it is on the one that is lowest at a charge of +1, by 0.09 eV in PBEsol. Its other charges were started only there, and on another site its levels may differ.", "Only the nearest neighbours are listed, so longer bonds may be left out.", "The remaining notes are on the crystal's structure and ground state.", "In a wide-gap oxide of Ti, V, Nb, Ta, Mo or W, the gap in r²SCAN is typically 0 to 15% below the measured edge of absorption, by our tests."], "caution": "Some of these results are doubtful; see the notes after them.", "structure": {"cell": {"a": 5.789, "c": 7.11}, "sites": [["Ba", "1a", 0, 0, 0], ["Ba", "2d", "1/3", "2/3", 0.3352], ["Zn", "1b", 0, 0, 0.5], ["Nb", "2d", "1/3", "2/3", 0.8227], ["O", "3e", 0.5, 0, 0], ["O", "6i", 0.1722, 0.8278, 0.6757]], "relaxed_in": "r²SCAN", "starting_structure": "a calculated one from the Materials Project"}, "values": {"host_band_gap_eV": 5.37, "stable_charges": [1, 0], "further_charges_may_be_stable": true, "transition_levels": [{"charges": "+1/0", "above_valence_band_eV": 4.87, "below_conduction_band_eV": 0.5}]}, "ground_state": {"method": "r²SCAN", "program": "our DFT code", "energy_above_hull_meV_per_atom": 0, "magnetic_order": "none"}, "notes_on_the_results": {"notes": ["VASP then ran DD-RSH-CAM on three of the defect's structures and on the perfect cell, with the atoms held. Those are the states that were stable in r²SCAN or might become so, with any other spin that lay lowest in PBEsol but that neither of the two could hold, and the hybrid hasn't tested any other charge. The valence-band top is the perfect cell's highest level, moved by r²SCAN's step from its k-point to the true top, and the gap of 5.4 eV is DD-RSH-CAM's by our DFT code. DD-RSH-CAM's share of exact exchange falls from 100% at short range to 21% at long range, which is the inverse of the crystal's electronic permittivity, and is half way between at 0.3 Å. Where a band edge is made of d levels whose shell isn't full, DD-RSH-CAM's gap can be far too wide: by 1 to 3 eV in the monoxides from MnO to NiO (Liu et al., 2020, J. Phys.: Condens. Matter 32, 015502). In our tests it is 0.7 eV too wide in TiO₂, whose shell is empty, and in LiCoO₂, whose cobalt has no moment, it is 6.5 eV where HSE06 gives 4.2.", "As the Fermi level rises through the gap, the defect's charge goes from +1 to 0. (+1/0) lies 4.87 eV above the valence-band top and 0.50 eV below the conduction-band bottom. No negative state was found to be stable in the gap (but no starting structure put a second electron into the first one's distortion).", "Counting from the valence-band top, the study from r²SCAN's energies, in HSE06's gap of 4.4 eV, has (+1/0) at 4.03 eV. That puts (+1/0) 0.32 eV below HSE06's conduction-band bottom. That study's energy at a charge of 0 isn't plain r²SCAN's, whose self-interaction tends to spread a carrier. The trapped electron's energy is taken from its orbital, as calculated in the same structure without that carrier. Not all of that study's levels are settled.", "At a charge of +1, it has 12 O at 2.56 to 3.03 Å, where Ba had 12 O at 2.89 Å. At a charge of 0, with one unpaired electron and 79% of the atoms' spin on six Nb, it has 12 O at 2.68 to 2.90 Å, where Ba had 12 O at 2.89 Å.", "With self-interaction taken out, the study in r²SCAN traps an electron 0.32 eV from the conduction-band bottom, at a charge of 0. Methods can differ by half an eV or more on such a carrier, even on one structure.", "Where La has a partly filled d or f shell, its levels are less sure, since its structures and spins come from semilocal functionals, and a hybrid too can misplace such a shell. At a charge of −1 the extra electrons spread widely from each of the search's usual starting structures that settled in PBEsol, whose conduction band lies too low. So four distorted starting structures were relaxed again at a k-point where that band lies 0.12 eV higher. None gave a settled structure with those electrons localised in the gap. A DX centre isn't ruled out."]}, "run_times": {"this_property": ["Our DFT code, r²SCAN DFPT permittivity and Born charges with their ground state (15 atoms, 4×4×4 k-mesh, further k-points of its own for the field's response): 10 s on 16 vCPUs (AMD EPYC).", "Our DFT code, RPA@r²SCAN dielectric matrix at one q-point with its ground state (15 atoms, 9 k-points, 861 empty bands, 150 eV screening cutoff): 17 s on 16 vCPUs (AMD EPYC).", "Our DFT code, DD-RSH-CAM single point (15 atoms, 36 k-points): 28 s on 16 vCPUs (AMD EPYC).", "Our DFT code, DD-RSH-CAM's screened stand-in single point with band energies (15 atoms, 36 k-points, bands at 2 k-points): 46 s on 16 vCPUs (AMD EPYC).", "Our DFT code, r²SCAN single point (15 atoms, 4×4×4 k-mesh): 7 s on 4 vCPUs (AMD EPYC).", "Our DFT code, HSE06 single point with band energies (15 atoms, 36 k-points, bands at 2 k-points): 39 s on 16 vCPUs (AMD EPYC).", "Our DFT code, r²SCAN single point with band energies (15 atoms, 100 k-points, bands at 4 k-points): 12 s on 4 vCPUs (AMD EPYC).", "Our DFT code, r²SCAN DFPT Γ-point phonons, permittivity and Born charges with their ground state (15 atoms, 4×4×4 k-mesh, further k-points of its own for the field's response): 24 s on 16 vCPUs (AMD EPYC).", "pydefect, finite-size charge corrections, 20 runs: 2 to 4 s each on 4 vCPUs, summing to 54 s.", "Its runs, timed or not, include those on the perfect crystal, and the semilocal search for the defect's structures."]}}